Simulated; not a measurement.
{"film": "amorphous In–Ga–Zn oxide (In:Ga:Zn = 3:1:2)", "defect": "two H in an oxygen vacancy", "method": "Plane-wave PAW DFT in VASP 6.6.1, with the potentials In_d, Ga_d_GW, Zn, O and H, at 450 eV, in a periodic amorphous cell of about 72 metal atoms, made self-consistent at the one k-point (¼, ¼, ¼). Each run begins with a rough one in PBEsol, which in a charged cell gives a BRMIX warning, as it starts from neutral atoms. Every run is a single point at a structure that r²SCAN relaxed in our DFT code, in a cell that a learned potential had quenched. A defect's structure is a minimum from a search about one site. It needn't be the lowest there, nor its charge the stable one. The cell has one defect for about 100 O, and a uniform background cancels any charge. Its O are matched to the perfect film's by the least movement, which also names any vacant site, and a distance from the defect is from the nearest of that site and its H. r²SCAN and LAK are meta-GGAs, and HSE06 is a screened hybrid. A quadrupole coupling, as NMR sees it, is C_Q = eQV_zz/h, where V_zz is the largest principal value in size of the electric field gradient at the nucleus, with the atoms at rest and no spin. η is that tensor's asymmetry, from 0 to 1, and near 1 the sign of C_Q means little. Q is 2.85783 for ²H, −25.58 for ¹⁷O, 772 for ¹¹⁵In, 107 for ⁷¹Ga and 122 for ⁶⁷Zn, in mb (Pyykkö, Mol. Phys. 116, 1328, 2018), the last good to 8%. The cores are frozen, so their polarisation is left out. The atoms described are any H, any hydroxyl's O, the nearest metal to any H on metal and, where electrons are trapped, the nearby metal or pair of metals whose spheres gain most s electrons in r²SCAN. Beside an H, those must also match the metals that hold the electrons in our DFT code. If that leaves no O or no metal, the most changed one is added, which is that within 4 Å whose 1s level the defect moves most, up or down. In, Ga and Zn count as bonded to O within 2.65, 2.35 and 2.5 Å, and to H within 2.45, 2.2 and 2.25, and H to O within 1.3.", "film's_making": "The film is modelled by 7 cubic, periodic and stoichiometric cells of 168 atoms, with no surface and no hydrogen of their own. A learned potential cooled each from a melt, at 10 K/ps from 1,900 to 700 K, at no pressure. 1 more of this film's cells was dropped for beginning to crystallise. r²SCAN relaxed the cells to zero pressure, though a cube keeps a shear stress of about 1 GPa, and aged them: it put a vacancy (neutral, and +2) or a proton at each O, or a hydride beside each metal atom, relaxed, undid that and relaxed again, and kept any form that was over 0.04 eV lower with no O–O or metal–metal bond. A wider search can still find lower ones. A sputtered or ALD film isn't made so, and its structure may differ.", "known_errors": "Against PySCF's r²SCAN with all electrons in 11 small molecules, the gradients at In, Ga and Zn were on average 10 to 12% too small with the usual potentials, and 2 to 4% with semicore ones, which free the next s and p shells. With either they were about 4% too small at O, and 3% too large at H. In four cells of amorphous InGaZnO₄, semicore potentials raised In's by 10%, Ga's by 9% and Zn's by 4%. No value here is corrected for that. In five defects' cells with the usual potentials, a cutoff of 600 eV or four k-points moved an element's in r²SCAN by under 1% on average. No larger cell was tried, and no second code has repeated a film.", "lab_check": "Against seven measured couplings of Zn, Ga and O in crystalline oxides and hydroxides, r²SCAN's median miss was 20%, which misses our bar of 15%, LAK's 20% and HSE06's 18%. r²SCAN's were 20 to 26% too small at three Ga, 43% at the one Zn, and up to 17% too large at three O. With semicore potentials, which we tried afterwards, its median miss was 18%. We found none at In or H, or in a film.", "series": "Quadrupole couplings: pairs of H in oxygen vacancies in amorphous In–Ga–Zn oxide (In:Ga:Zn = 3:1:2)", "cell": {"name": "cell 5, site 86", "atoms_with_no_defect": "In36 Ga12 Zn24 O96", "side_Å": 13.01, "film's_density_g/cm³": 6.19}, "charge": "+2", "hydrogen_is": "one H on metal and a hydroxyl", "metals_about_the_vacant_site_in_the_perfect_film": "In4", "atoms_within_4_Å_of_the_defect_or_described_below,_by_their_numbers_in_this_cell,_xyz_in_Å": "the vacant site: -0.06 0.07 0.16; H 167: 0.00 0.00 0.00; H 168: -2.11 -0.36 2.37; O 122: -1.35 0.16 2.07; In 10: 0.72 -0.20 -1.65; In 32: 0.22 -1.47 1.73; O 73: -3.72 -1.89 2.23; In 2: -1.94 1.40 0.39; In 21: 1.89 1.42 0.85; O 151: -0.06 2.43 1.25; O 153: -3.91 0.49 0.60; Ga 46: -4.76 -0.36 1.96; O 94: 1.78 1.70 -1.23; O 119: 1.59 0.07 2.44; Zn 59: -1.35 -1.56 4.88; O 97: 1.63 -2.43 0.40; O 146: -0.87 0.49 4.92; O 105: -1.14 -2.66 0.67; In 29: -0.34 1.85 3.41; O 166: 0.02 -2.08 -2.21; O 89: 0.05 -2.08 3.71; O 110: -1.93 1.76 -1.66; O 152: -5.10 0.35 3.57; Ga 38: -0.48 -3.26 -0.94; Ga 47: -4.30 -2.74 3.75; In 19: -3.20 -3.14 0.52; O 138: 0.16 0.37 -3.50; O 107: 2.67 -0.91 -2.16; O 157: -2.89 -2.77 4.99; O 83: 3.70 0.10 0.23; O 147: -3.09 3.06 0.92; Zn 55: 3.54 0.85 -1.60", "about_this_form": ["The film doesn't go back once this defect is undone, so its changes include a lasting rearrangement."], "nuclei": [{"nucleus": "²H of atom 167", "is": "an H on metal", "neighbours_(and_how_many_O_each_metal_has)": "In at 1.81 Å (4 O), In at 2.28 Å (5 O), In at 2.43 Å (5 O); nearest O at 2.48 and 2.73 Å", "C_Q_MHz": {"r²SCAN": 0.045, "LAK": 0.047, "HSE06": 0.045}, "η": {"r²SCAN": 0.2, "LAK": 0.21, "HSE06": 0.22}}, {"nucleus": "²H of atom 168", "is": "a hydroxyl's H", "neighbours_(and_how_many_O_each_metal_has)": "nearest O at 0.972 and 2.23 Å; its O has In at 2.17 Å (5 O), In at 2.29 Å (5 O), In at 2.38 Å (5 O)", "C_Q_MHz": {"r²SCAN": 0.28, "LAK": 0.28, "HSE06": 0.282}, "η": {"r²SCAN": 0.04, "LAK": 0.05, "HSE06": 0.04}}, {"nucleus": "¹⁷O of atom 122", "is": "a hydroxyl's O", "neighbours_(and_how_many_O_each_metal_has)": "In at 2.17 Å (5 O), In at 2.29 Å (5 O), In at 2.38 Å (5 O); H at 0.972 Å", "from_the_defect_Å": 0.97, "in_the_perfect_film": "Ga at 1.93 Å (4 O), In at 2.23 Å (5 O), In at 2.24 Å (6 O), In at 2.31 Å (5 O)", "moved_from_there_Å": 0.55, "in_the_perfect_film_in_r²SCAN": {"C_Q_MHz": -2.61, "η": 0.57}, "C_Q_MHz": {"r²SCAN": -5.99, "LAK": -6.25, "HSE06": -6.01}, "η": {"r²SCAN": 0.36, "LAK": 0.31, "HSE06": 0.37}}, {"nucleus": "¹¹⁵In of atom 10", "is": "the nearest metal to an H on metal", "neighbours": "O at 2.02, 2.09, 2.14 and 2.21 Å; H at 1.81 Å; nearest metal Zn at 3.01 Å", "from_the_defect_Å": 1.81, "in_the_perfect_film": "O at 2.02, 2.08, 2.08, 2.14 and 2.21 Å; nearest metal Zn at 2.97 Å", "moved_from_there_Å": 0.1, "in_the_perfect_film_in_r²SCAN": {"C_Q_MHz": 145, "η": 0.59}, "C_Q_MHz": {"r²SCAN": -187, "LAK": -185, "HSE06": 195}, "η": {"r²SCAN": 0.99, "LAK": 0.98, "HSE06": 0.99}}], "other_atoms_within_4_Å": {"columns": "the atom (and its neighbours), its distance from the defect in Å, C_Q in MHz in the perfect film in r²SCAN, the same here in r²SCAN, LAK and HSE06, and η here in r²SCAN", "rows": ["In 32 (5 O and 1 H, was 5 O) 2.22 324 216 215 227 0.64", "O 73 (InGa2) 2.23 5.20 3.76 3.45 3.97 0.26", "In 2 (5 O and 1 H, was 6 O) 2.32 210 -124 -123 -131 0.73", "In 21 (5 O, was 6 O) 2.47 184 176 175 187 0.77", "O 151 (In4) 2.60 -2.99 -2.38 -2.26 -2.49 0.41", "O 153 (In2GaZn) 2.67 2.96 -3.68 -3.49 -3.85 0.95", "Ga 46 (4 O) 2.68 16.0 -14.6 -14.7 -15.4 0.50", "O 94 (In2Zn2) 2.75 -1.68 -1.85 -1.76 -1.98 0.51", "O 119 (In2Ga) 2.82 -3.31 3.72 3.47 3.91 0.94", "Zn 59 (4 O) 2.88 39.2 36.0 36.7 36.2 0.29", "O 97 (In2Zn, was InGaZn) 2.95 3.46 3.00 2.78 3.19 0.81", "O 146 (In2GaZn) 2.96 2.64 2.77 2.62 2.96 0.35", "O 105 (In2Ga) 2.96 4.62 4.54 4.09 4.86 0.20", "In 29 (5 O) 3.02 122 135 133 141 0.95", "O 166 (In2Ga) 3.04 4.75 4.45 4.06 4.69 0.81", "O 89 (InZn2) 3.07 4.82 4.50 4.15 4.74 0.65", "O 110 (In2Zn) 3.09 5.47 5.34 5.05 5.54 0.58", "O 152 (InGaZn) 3.29 5.50 5.00 4.60 5.23 0.48", "Ga 38 (4 O) 3.42 -13.5 25.9 26.2 26.9 0.52", "Ga 47 (4 O) 3.52 22.9 25.4 25.3 26.1 0.16", "In 19 (5 O) 3.52 -187 -252 -250 -269 0.10", "O 138 (In2Ga) 3.53 5.19 5.17 4.76 5.42 0.51", "O 107 (In2Zn2) 3.56 2.17 2.05 1.91 2.15 0.30", "O 157 (InGaZn2) 3.64 2.19 -2.09 -2.00 -2.17 0.70", "O 83 (In3Zn) 3.71 -1.30 -1.66 -1.49 -1.85 0.72", "O 147 (InGaZn2) 3.84 2.71 3.17 2.95 3.32 0.52", "Zn 55 (4 O) 3.98 -26.1 -26.5 -26.6 -27.8 0.42"]}, "run_times": ["r²SCAN ground state, with core levels and field gradients, in VASP, 2 runs (168 to 169 atoms): 620 to 627 s each on 16 vCPUs (AMD EPYC).", "LAK ground state, with core levels and field gradients, in VASP (169 atoms): 876 s on 16 vCPUs (AMD EPYC).", "HSE06 ground state, with core levels and field gradients, in VASP (169 atoms): 3,374 s on 16 vCPUs (Intel Xeon)."]}